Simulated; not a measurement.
{"title": "A matched pair for the selective deposition of Ru: RuO₄, with no inhibitor, on Ru(0001) and on chlorinated HfO₂", "precursor": "RuO₄ [ruthenium tetroxide]", "co-reactant": "H₂ [hydrogen]", "series": ["Selective deposition: each precursor, with no inhibitor, on two surfaces. The first is bare Ru(0001), and the second is chlorinated monoclinic HfO₂(-111), with 2.3 terminal Cl and 6.9 bridging Cl per nm²", "Selective deposition: RuO₄ [ruthenium tetroxide], with no inhibitor, on two surfaces. The first is bare Ru(0001), and the second is each member in turn"], "method": "Plane-wave PAW DFT, on periodic slabs. Learned potentials quenched any glass and proposed the poses and paths, and r²SCAN+rVV10 refined the lowest, so it gives the structures, bond lengths and charges. The other functionals' energies are single points on those structures, with hybrids only where the slab has a gap. A lower pose or path may exist, and only a few sorts of first reaction were searched.", "known_errors": "Such calculations failed our test of whether they predict a measured selectivity. A kinetic rule, which we fixed beforehand, turned their energies into a call of growth on one surface, on the other, or with no selectivity. It was right for 22 of 50 published cases (44%), where always saying “no selectivity” is right for 25. Of the 25 selective cases it got 6 and had 3 backwards, and it called 9 of the other 25 selective. Where all the functionals agreed it was right for 19 of 38. On 24 further cases it got 11, as does that same guess. This tests the slabs, the energies and that rule together, and says nothing of any one energy's accuracy. The simpler comparisons of rates that are given here weren't tested themselves, and neither they nor the methods' agreement should be read as a forecast of whether or where a film grows. Each surface is one small, ideal patch, which is taken to stay as it is. A rate is that of the most reactive site that was found, however scarce, so a face with few such sites can seem as reactive as one with many. Steps, grain boundaries, dirt, later reactions, the precursor's decomposition in the gas and the growth of nuclei are left out, so a ratio of first steps' rates isn't a film's selectivity. This method's transition states missed our check against measurements: r²SCAN+rVV10 put 18 of 19, mostly of small molecules on silicon and metals, lower against the gas than experiments do, and was off by 0.38 eV on average (76% of their mean size, or 3.7 decades in a rate at 250 °C), and rev-vdW-DF2 by 0.30 eV (59%). A second check judged r²SCAN+rVV10's mean errors by pass marks that we fixed beforehand. Its measurements are mostly of small molecules, and its desorptions mostly of weakly bound ones, near 200 K. The 55 free-energy barriers to desorption from metals were 22% off, mostly too high, which passes, but is no better than guessing one value for all (rev-vdW-DF2 was 30% off, mostly too low, and misses). Without Au and Ag r²SCAN+rVV10's error is 32%, which would miss. The 31 on bare oxides and graphite were 18% off, which passes (rev-vdW-DF2 was 29% off, and misses). The 20 prefactors of desorption were 1.5 decades off, mostly too high, which only just passes, but is no better than guessing one value for all. The 16 free-energy barriers to a first reaction on metals were 26% off, mostly too low, which misses (rev-vdW-DF2 was 26% off, mostly too low, and misses). The 14 free-energy barriers to a layer's decomposition on metals were 51% off, mostly too high, which misses, and is no better than guessing one value for all (rev-vdW-DF2 was 50% off, and misses). The worst was four times too high, in a perfect layer that left its fragments no free site, and 3 more layers gave no value. The 10 chances that a precursor reacts at a collision were 4.2 decades off, too high in 8, which misses, and is no better than guessing one value for all (rev-vdW-DF2 was 4.0 decades off, too high in 8, and misses). About half of those references are our estimates from the dose that saturates a face, whereas the calculation is for its best site. The 12 chances that H₂ or CH₄ reacts at a collision with a metal were 1.6 decades off, too high in 12, which passes (rev-vdW-DF2 was 1.0 decades off, too high in 10, and passes). The 43 full layers' densities were 27% off, which misses. On metals the outcome was right for 42 of 43 molecules that react on heating, and 18 of 27 that leave whole, which misses. Another 5 of its slowest cases hadn't ended. No rate was checked for a precursor of Mo, Ru or Hf, on a native oxide, or for any precursor on a layer.", "definitions": "Energies are electronic ones, in eV, with no zero-point term. A binding energy, a top and a reaction energy count from the surface and the molecule apart, and are negative where they lie lower. A reaction's top is its highest saddle, or what stands in for one, and its products may lie higher still. Its barrier is that top above the whole molecule's bound state, as it's given. No barrier was searched between that state and the gas or a path's start, so the desorption barrier is taken as the binding's size. A reaction's values are those of the site where its path was followed, and its product may lie lower at another. A table of the fastest reaction's rates takes each method's own fastest at each temperature. A star marks what is bound to the surface, and ·H a molecule or ligand that has taken up a hydrogen.", "rates": {"about": "Rates are by transition-state theory, from each named method's energies on r²SCAN+rVV10's structures, with a value for each temperature. The spread is the range of the methods' logarithms. rev-vdW-DF2 and optB88-vdW are close kin, so their agreement shows little. Gases are ideal, with their translation, rigid rotation, symmetry number and spin. Calculated vibrations are r²SCAN+rVV10's harmonic ones, of the whole molecule and of the surface's light atoms that it engages. A small imaginary one counts as real, and any under 50 cm⁻¹ is raised to that. Every site is taken to cover 0.2 nm², to match the calculated one, to ignore its neighbours and to trap each molecule that strikes it while it's empty. Desorption follows from that by detailed balance. “At once” marks a constant over kT/h, about 10¹³ s⁻¹, where this theory fails and no spread is given. A reaction's rate is how fast an unreacted site is converted for good, if that were its only reaction. A product can fall back until its by-product leaves, or until a further step uses it up, which is assumed to take a second. Only the time that a site spends unreacted is counted, so a rate can exceed that step's. An H atom that splits off an arriving molecule on a metal is assumed not to return. The rate includes the wait for a molecule, so it can't exceed the collisions, and methods that all reach that limit may still differ on the barrier. Tunnelling, other conformers and a weakly bound molecule's free gliding are left out, so the spread isn't the whole error. These are single steps on an ideal face, and not rates of growth.", "celsius": [150, 250, 350], "pressures_Pa": {"precursor": 10, "co-reactant": 100}}, "surfaces": {"Ru(0001)": {"is": "bare Ru(0001)", "work_function_eV": {"r²SCAN+rVV10": 5.15}}, "chlorinated HfO₂": {"is": "chlorinated monoclinic HfO₂(-111), with 2.3 terminal Cl and 6.9 bridging Cl per nm²", "note": "Its Cl are crowded, as close as about 3 Å, so taking one off also releases strain.", "slab's_band_edges_from_the_vacuum_eV": {"r²SCAN+rVV10": {"highest_filled": -7.85, "lowest_empty": -4.2}, "HSE06-D3(BJ)": {"highest_filled": -8.45, "lowest_empty": -3.81}}}}, "precursor_on_the_clean_surfaces": {"Ru(0001)": {"cell": "1.01 nm², 64 atoms before the gas, 3×3 k-points and 540 eV", "doubts": ["Some of these results are doubtful; see the notes after them."], "whole_molecule": {"held_by": "9 bonds between its O and the face's Ru and 1 bond between its Ru and the face's Ru", "shortest_distances_Å": {"its O to the face's Ru": 2.13, "its Ru to the face's Ru": 2.78}, "its_most_stretched_bond": "Ru–O, by 17%", "bader_charge_of_the_bound_molecule_e": -1.9, "binding_energy_eV": {"r²SCAN+rVV10": -4.76, "rev-vdW-DF2": -4.09, "optB88-vdW": -4.15, "spread": "0.67 eV (14%)"}, "vibrations": "calculated", "desorption": {"log10_prefactor_per_second_at_250_C": 16.8, "log10_rate_constant_per_second": {"r²SCAN+rVV10": [-39.2, -28.5, -21.2], "rev-vdW-DF2": [-31.1, -21.9, -15.7], "optB88-vdW": [-31.9, -22.5, -16.2], "spread": [8.1, 6.6, 5.5]}}}, "fastest_reaction_by_r²SCAN+rVV10_at_250_C": {"equation": "RuO₄ → RuO₃* + O*", "doubts": ["Some of these results are doubtful; see the notes after them."], "sort": "scission of its Ru–O bond", "lengths_at_its_top_Å": {"Ru–O, parting": 2.31}, "bader_charge_of_the_gas's_atoms_at_its_end_e": -2.4, "barrier_eV": "Its top lies below the bound state that is given.", "top_eV": {"r²SCAN+rVV10": -5.26, "rev-vdW-DF2": -4.54, "optB88-vdW": -4.56, "spread": "0.72 eV (14%)"}, "reaction_energy_eV": {"r²SCAN+rVV10": -5.64, "rev-vdW-DF2": -4.83, "optB88-vdW": -4.86, "spread": "0.81 eV (14%)"}, "vibrations": "calculated", "notes_on_the_results": {"doubts": ["One of its bonds parts where no saddle was located, so its saddle is that of another stage.", "Its reaction energy is that of a lower form of the product, to which no way was calculated."]}}, "log10_rate_of_the_fastest_reaction_per_site_per_second": {"r²SCAN+rVV10": [4.3, 4.3, 4.2], "rev-vdW-DF2": [4.3, 4.3, 4.2], "optB88-vdW": [4.3, 4.3, 4.2], "spread": [0.0, 0.0, 0.0]}, "notes_on_the_results": {"doubts": ["The search for poses also met a reacted state (RuO₄ → RuO₂* + O* + O*) at about -6.7 eV in r²SCAN+rVV10, below the bound molecule and every product on the surface that is given. No path to it is given, so the molecule may be held more firmly than these values and rates suggest.", "One of its paths starts from a minimum at about -5.3 eV in r²SCAN+rVV10, which lies below the bound molecule but wasn't counted as whole. A molecule that settles there is held more firmly, and may face higher barriers, than is given."]}}, "chlorinated HfO₂": {"cell": "1.31 nm², 120 atoms before the gas, 1×1 k-points and 540 eV", "whole_molecule": {"held_by": "no bond or hydrogen bond, going by distances", "shortest_distances_Å": {"its Ru to the face's Cl": 3.58}, "bader_charge_of_the_bound_molecule_e": -0.02, "binding_energy_eV": {"r²SCAN+rVV10": -0.37, "rev-vdW-DF2": -0.28, "optB88-vdW": -0.39, "HSE06-D3(BJ)": -0.47, "ωB97M-V": -0.39, "spread": "0.19 eV (51%)"}, "vibrations": "calculated", "desorption": {"log10_prefactor_per_second_at_250_C": 15.0, "log10_rate_constant_per_second": {"r²SCAN+rVV10": [11.9, 12.5, 12.9], "rev-vdW-DF2": ["at once", "at once", "at once"], "optB88-vdW": [11.6, 12.3, 12.7], "HSE06-D3(BJ)": [10.8, 11.6, 12.2], "ωB97M-V": [11.8, 12.4, 12.8]}}}, "fastest_reaction_by_r²SCAN+rVV10_at_250_C": {"equation": "Cl* + RuO₄ → RuO₄Cl*, bound by one of its O in the place of that Cl", "doubts": ["Some of these results are doubtful; see the notes after them."], "sort": "insertion of its Ru=O into the face's bond to Cl", "lengths_at_its_top_Å": {"Cl–Hf, parting": 3.06, "Ru–Cl, forming": 2.45, "O–Hf, forming": 2.09}, "bader_charge_of_the_gas's_atoms_at_its_end_e": -0.36, "barrier_eV": {"r²SCAN+rVV10": 1.14, "rev-vdW-DF2": 1.13, "optB88-vdW": 1.11, "HSE06-D3(BJ)": 1.29, "ωB97M-V": 1.41, "spread": "0.30 eV (26%)"}, "top_eV": {"r²SCAN+rVV10": 0.76, "rev-vdW-DF2": 0.85, "optB88-vdW": 0.72, "HSE06-D3(BJ)": 0.82, "ωB97M-V": 1.03, "spread": "0.31 eV (41%)"}, "reaction_energy_eV": {"r²SCAN+rVV10": 0.6, "rev-vdW-DF2": 0.65, "optB88-vdW": 0.5, "HSE06-D3(BJ)": 0.65, "ωB97M-V": 0.83, "spread": "0.33 eV (55%)"}, "vibrations": "calculated", "log10_prefactor_per_second_at_250_C": 11.0, "notes_on_the_results": {"doubts": ["By r²SCAN+rVV10 at 250 °C its product mostly falls back, so its rate rests on the assumed further step, and would be higher if that is quicker."]}}, "log10_rate_of_the_fastest_reaction_per_site_per_second": {"r²SCAN+rVV10": [-20.1, -18.6, -17.6], "rev-vdW-DF2": [-20.8, -19.2, -18.0], "optB88-vdW": [-19.0, -17.7, -16.8], "HSE06-D3(BJ)": [-20.7, -19.1, -18.0], "ωB97M-V": [-22.9, -20.9, -19.5], "spread": [3.9, 3.2, 2.7]}}}, "co_reactant_on_the_clean_surface": {"Ru(0001)": {"cell": "1.01 nm², 64 atoms before the gas, 3×3 k-points and 510 eV", "doubts": ["Some of these results are doubtful; see the notes after them."], "whole_molecule": {"held_by": "2 bonds between its H and the face's Ru", "shortest_distances_Å": {"its H to the face's Ru": 1.7}, "its_most_stretched_bond": "H–H, by 28%", "bader_charge_of_the_bound_molecule_e": -0.07, "binding_energy_eV": {"r²SCAN+rVV10": -0.68, "rev-vdW-DF2": -0.51, "optB88-vdW": -0.43, "spread": "0.25 eV (37%)"}, "vibrations": "calculated", "desorption": {"log10_prefactor_per_second_at_250_C": 14.7, "log10_rate_constant_per_second": {"r²SCAN+rVV10": [7.1, 8.5, 9.5], "rev-vdW-DF2": [9.1, 10.2, 10.9], "optB88-vdW": [10.1, 11.0, 11.6], "spread": [3.0, 2.5, 2.1]}}}, "fastest_reaction_by_r²SCAN+rVV10_at_250_C": {"equation": "H₂ → H* + H*", "doubts": ["Some of these results are doubtful; see the notes after them."], "sort": "scission of its H–H bond", "lengths_at_its_top_Å": {"H–H, parting": 1.17}, "bader_charge_of_the_gas's_atoms_at_its_end_e": -0.56, "barrier_eV": {"r²SCAN+rVV10": 0.02, "rev-vdW-DF2": 0.03, "optB88-vdW": 0.04, "spread": "0.02 eV"}, "top_eV": {"r²SCAN+rVV10": -0.66, "rev-vdW-DF2": -0.48, "optB88-vdW": -0.38, "spread": "0.28 eV (42%)"}, "reaction_energy_eV": {"r²SCAN+rVV10": -1.38, "rev-vdW-DF2": -1.17, "optB88-vdW": -1.04, "spread": "0.34 eV (25%)"}, "vibrations": "calculated", "notes_on_the_results": {"doubts": ["By r²SCAN+rVV10 at 250 °C its H could return within a second, so its rate holds only if that H is carried off."]}}, "log10_rate_of_the_fastest_reaction_per_site_per_second": {"r²SCAN+rVV10": [6.3, 6.2, 6.2], "rev-vdW-DF2": [6.3, 6.2, 6.2], "optB88-vdW": [6.3, 6.2, 6.2], "spread": [0.0, 0.0, 0.0]}, "notes_on_the_results": {"doubts": ["The bound molecule has a bond far longer than in the gas (H–H, by 28%), so it's only loosely called whole."]}}}, "comparison": {"about": "These are calculated steps on ideal slabs, and no forecast of whether or where a film grows, even where the methods agree. A rule that we built on such steps called 22 of 50 published cases of selective deposition rightly (44%), where always saying “no selectivity” gets 25. What follows comes from the same states as the rates above. The precursor's uptake is how often an empty site gains it for at least a second. Where the bound molecule stays that long, every collision is assumed to count, less any that a calculated saddle before that state turns back. Otherwise it's the collisions times the chance of its likeliest reaction that leaves its central atom there. It has a range where a product can fall back or carry that atom off, or where the whole molecule, if it ignored its neighbours, would fill most sites but leaves within a second, as the further step that uses that state up takes a second or no time. Where r²SCAN+rVV10 has a by-product leave within that second, its calculated exit is the further step, and gives no range.", "log10_of_the_precursor's_uptake_on_Ru(0001)_over_that_on_chlorinated HfO₂": {"r²SCAN+rVV10": ["14.4 to 24.4", "12.4 to 22.9", "11.1 to 21.8"], "rev-vdW-DF2": ["15.5 to 25.1", "13.3 to 23.4", "11.8 to 22.2"], "optB88-vdW": ["13.9 to 23.3", "12.0 to 21.9", "10.7 to 21.0"], "spread": [1.8, 1.5, 1.2]}, "at_250_C": "By r²SCAN+rVV10, on Ru(0001) the precursor binds by 4.8 eV and stays, and is assumed to be taken up at every collision, which is an upper limit, as any barrier on its way in is left out. On chlorinated HfO₂ the precursor is taken up by reacting (Cl* + RuO₄ → RuO₄Cl*, bound by one of its O in the place of that Cl), at under 10^-10 s⁻¹, or at about 10^-8 s⁻¹ if that product, which can fall back, is used up at once. Its calculated uptake is at least tenfold faster on Ru(0001) by all 3 methods."}}